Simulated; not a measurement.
{"formula": "Sr12Au5N2", "space_group": "C2/m", "property": "plasma frequency and Fermi velocity", "method": {"name": "r²SCAN", "program": "The DFT code and BoltzTraP2 26.3.1", "known_error": "In our tests on 28 metals, its plasma frequencies missed the measured ones by 13% in the median and were mostly too high, most of all in the magnets Fe and FeSn, at 1.7 and 2.6 times the measured."}, "notes": ["BoltzTraP2 interpolated the bands from 714 irreducible k-points. The sums over the Fermi surface are at 300 K, without spin–orbit coupling. The plasma frequency is Drude's, unscreened. All electrons are taken to have one mean free path λ, which isn't calculated. Correlations that make electrons heavier are left out."], "structure": {"cell": {"a": 17.096, "b": 7.978, "c": 9.829, "beta": 106.86}, "sites": [["Sr", "4i", 0.0024, 0, 0.3224], ["Sr", "4i", 0.4999, 0, 0.6842], ["Sr", "8j", 0.1493, 0.2493, 0.0725], ["Sr", "8j", 0.1592, 0.2577, 0.5819], ["Au", "2a", 0, 0, 0], ["Au", "4i", 0.307, 0, 0.1484], ["Au", "4i", 0.3102, 0, 0.6601], ["N", "4h", 0, 0.2456, 0.5]], "relaxed_in": "r²SCAN", "starting_structure": "a calculated one from the Alexandria database"}, "values": {"plasma_frequency_eV": 1.79, "rms_fermi_velocity_1e5_m_per_s": 3.28, "resistivity_times_mean_free_path_1e-16_ohm_m2": 53.3, "lowest_plasma_frequency_eV": 1.45, "highest_plasma_frequency_eV": 2.24, "resistivity_times_mean_free_path_along_best_axis_1e-16_ohm_m2": 34.7, "resistivity_times_mean_free_path_along_worst_axis_1e-16_ohm_m2": 77.7}, "ground_state": {"method": "r²SCAN", "program": "dft", "energy_above_hull_meV_per_atom": 43, "magnetic_order": "none"}, "notes_on_the_results": {"notes": ["The plasma frequency is 2.24 eV along b, 1.57 at 18° from [101] and 1.45 at 14° from [10−1], with a root mean square of 1.79. On their own k-mesh, these sums have 0.38 states per eV and atom at the Fermi level.", "The resistivity times λ is 34.7 × 10⁻¹⁶ Ω m² along b, 68.7 at 17° from [101] and 77.7 at 14° from [10−1], with a harmonic mean of 53.3."]}, "run_times": {"this_property": ["r²SCAN single point with band energies, 7 runs (19 atoms, 75 k-points): from 16 s (bands at 37 k-points) to 1.7 min (bands at 320 k-points) on 16 vCPUs, summing to 5.8 min.", "BoltzTraP2, band interpolation and Boltzmann transport, 4 runs (19 atoms, 8 bands): from 2 s (95 irreducible k-points) to 3 s (714 irreducible k-points) on 4 vCPUs (Intel Xeon), summing to 10 s.", "Together these used 93 vCPU-minutes."]}}